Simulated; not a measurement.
{"formula": "Na2SiO2(OH)2·4H2O", "space_group": "P-1", "property": "point defect", "of": {"defect": "Cl on O's site", "site": ["O", "2i", 0.1286, 0.2398, 0.8729]}, "method": {"name": "r²SCAN+rVV10 supercell at one k-point, searched from several starting structures in PBEsol, corrected for its size, and set against HSE06's band edges", "program": "VASP 6.6.1, with our DFT code for the band edges and the permittivity, and pydefect 0.10.1 for the correction"}, "notes": ["Charges from +1 to −1 were calculated, in a supercell of 126 atoms whose images lie 9.5 Å apart. There, at one mean-value k-point, away from Γ, VASP relaxed twelve defect structures with PBEsol, and then, with r²SCAN+rVV10, the best at each charge that the defect held. A relaxation stops, often at its first step in the second functional, once it is predicted to gain under 4 meV more in the first or 8 meV in the second, and that gain is counted. One that runs out of steps may have up to 50 meV left. The size correction (after Kumagai and Oba) uses a static permittivity of 4.3 to 5.3 by axis. Of three sites it is on the one that is lowest at a charge of +1, by 0.92 and 0.98 eV in PBEsol. Its other charges were started only there, and on another site its levels may differ. Of the eight sites that O has, only three were calculated.", "Only the nearest neighbours are listed, so longer bonds may be left out.", "The remaining notes are on the crystal's structure and ground state.", "The gap in r²SCAN+rVV10 is typically 20 to 30% too narrow, by our tests."], "caution": "Some of these results are doubtful; see the notes after them.", "structure": {"cell": {"a": 6.593, "b": 7.843, "c": 8.425, "alpha": 108.71, "beta": 98.05, "gamma": 105.1}, "sites": [["Na", "2i", 0.129, 0.3133, 0.1612], ["Na", "2i", 0.3168, 0.5429, 0.6502], ["H", "2i", 0.0062, 0.8437, 0.2143], ["H", "2i", 0.0703, 0.7697, 0.5797], ["H", "2i", 0.1395, 0.1671, 0.4131], ["H", "2i", 0.1533, 0.469, 0.8915], ["H", "2i", 0.2488, 0.1908, 0.8454], ["H", "2i", 0.2821, 0.9181, 0.4399], ["H", "2i", 0.2912, 0.6869, 0.9879], ["H", "2i", 0.3846, 0.6795, 0.4051], ["H", "2i", 0.422, 0.139, 0.0422], ["H", "2i", 0.4586, 0.68, 0.2385], ["Si", "2i", 0.4699, 0.0359, 0.2667], ["O", "2i", 0.0868, 0.2745, 0.4215], ["O", "2i", 0.1286, 0.2398, 0.8729], ["O", "2i", 0.1722, 0.5959, 0.8868], ["O", "2i", 0.2598, 0.9761, 0.3511], ["O", "2i", 0.3254, 0.8167, 0.5766], ["O", "2i", 0.3847, 0.1541, 0.1551], ["O", "2i", 0.4198, 0.5964, 0.3032], ["O", "2i", 0.4876, 0.1483, 0.857]], "relaxed_in": "r²SCAN+rVV10", "starting_structure": "a calculated one from the Materials Project"}, "values": {"stable_charges": null, "transition_levels": null, "formation_energy_with_fermi_level_at_valence_band_top_eV": null, "formation_energy_with_fermi_level_in_mid_gap_eV": null}, "ground_state": {"method": "r²SCAN+rVV10", "program": "our DFT code", "energy_above_hull_meV_per_atom": 3, "magnetic_order": "none"}, "notes_on_the_results": {"notes": ["The band edges are HSE06's, by our DFT code, 6.4 eV apart. Aligned by the mean electrostatic potential, HSE06's valence-band top lies 0.78 eV below r²SCAN+rVV10's, and its conduction-band bottom 0.47 eV above r²SCAN+rVV10's, whose gap is 5.16 eV with the supercell's settings. Unless it is said below, a deep level stays put while those edges move, so its depth changes by that edge's shift.", "The defect's levels aren't settled, since at a charge of 0 a run didn't finish or didn't settle.", "The study goes on without counting those runs of the defect, so none of the numbers below is settled. That leaves no calculated state at a charge of 0, though one there may be stable. It may lie far lower, so any formation energy below may be far too high, and any charge beyond those that were calculated is a guess. As the Fermi level rises through the gap, the defect's charge goes from +1 to −1. (+1/−1) isn't settled: at a charge of 0, a state that holds its electron may be missing. Whatever that state's energy, the charges +1 and −1 cross 4.38 eV above the valence-band top and 2.03 eV below the conduction-band bottom, so the donor level is at least that deep. The charge of −1 may not be stable at all, since the state at a charge of 0 may lie lower.", "At a charge of +1, it has 3 H at 1.84 to 2.02 Å and 1 Na at 2.65 Å, where O had 3 H at 0.98 to 1.72 Å and 1 Na at 2.31 Å, and 2 H atoms have moved 0.9 to 1.0 Å away from the defect's site. At a charge of −1, it has 3 H at 2.08 to 2.31 Å and 1 Na at 2.47 Å, where O had 3 H at 0.98 to 1.72 Å and 1 Na at 2.31 Å (of which 1 H is now 3.00 Å away), and lies 1.0 Å off the site, and one H atom has moved 1.9 Å away from the defect's site.", "Formation energy, not settled: 1.59 eV with the Fermi level in mid-gap (−1.61 eV at the valence-band top and 0.74 eV at the conduction-band bottom), under the conditions of growth that favour the defect most, with chemical potentials, counted from the elements at 0 K, of −2.12 eV for Cl and −1.84 eV for O, in equilibrium with H₂ gas at 1000 K and 1 bar, solid Na₂SiO₃ from the Materials Project, solid Na₂SiO₂(OH)₂·5H₂O from the Materials Project, solid NaCl from the Materials Project and solid Na₂Si₂O₅ from the Materials Project. Where the energy is below zero, the defect would form until it had moved the Fermi level. These energies put the crystal 3 meV per atom above its competing phases of other formulas, which is within the functional's error, so it is taken as level with them, which narrows the chemical potentials' range or fixes them.", "At a charge of 0 at least one starting structure didn't settle, or rearranged the whole cell, and is left out.", "These further numbers aren't settled. With a calculated band mass of 0.52 free-electron masses, a hydrogen-like model would bind the electron at a charge of 0 by roughly 0.31 eV, though it doesn't hold for so tight an orbit."], "on_the_method": {"known_error": "Twenty donors' levels were 0.15 eV from measured ones on average, but the seven deeper than 0.1 eV were 0.4 off and the worst 1.4; formation energies were 0.5 eV off for Schottky and Frenkel pairs, nearly all in halides, and a like calculation of neutral oxygen vacancies was 0.8 eV off."}}, "run_times": {"this_property": ["Our DFT code, r²SCAN single point, 2 runs (42 atoms): 7 s (36 k-points) and 17 s (120 k-points) on 16 vCPUs (AMD EPYC).", "Our DFT code, r²SCAN single point with band energies, 2 runs (42 atoms, 36 k-points): 11 s (bands at 30 k-points) and 21 s (bands at 145 k-points) on 16 vCPUs (AMD EPYC).", "Our DFT code, HSE06 single point with band energies (42 atoms, 18 k-points, bands at 1 k-point): 1.7 min on 16 vCPUs (AMD EPYC).", "Our DFT code, r²SCAN single point with band energies (42 atoms, 60 k-points, bands at 4 k-points): 26 s on 16 vCPUs (AMD EPYC).", "Our DFT code, r²SCAN DFPT Γ-point phonons, permittivity and Born charges with their ground state (42 atoms, 36 k-points, further k-points of its own for the field's response): 87 s on 16 vCPUs (AMD EPYC).", "pydefect, finite-size charge corrections, 16 runs: 2 to 4 s each on 4 vCPUs, summing to 43 s.", "Its runs, timed or not, include those on the perfect crystal, and any on an element, but not those behind its hull of competing phases."]}}